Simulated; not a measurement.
{"material": "amorphous Al₀.₈B₀.₂O₁.₀₉N₀.₂₇ on GaN", "family": "amorphous insulators on GaN and silicon carbide", "design": {"channel": "GaN", "host": "Al", "guest": "B", "share": 0.2, "nitrogen": 0.2}, "what": "one periodic stack of amorphous Al₀.₈B₀.₂O₁.₀₉N₀.₂₇ and GaN(0001), with two interfaces", "formula": "Al48Ga120B12H18N138O72", "method": "Quenched from the melt with the learned potential PET-MAD, and partly relaxed in r²SCAN with the channel's inner planes held. The barriers use this stack's line-up, HSE06 edges for the channel, and dielectric-dependent PBE0 edges for the vibrating glass. The channel is two mirrored halves, whose backs are capped with hydrogen and face each other across a gap.", "check_against_measurements": {"summary": "Barriers for holes were compared with 18 photoemission values from three groups, mostly of simple oxides on GaN. A change of insulator within one group's values was 0.63 eV off, against 1.03 eV for predicting no change, but among the metal oxides alone it was hardly better than predicting no change. Barriers for electrons failed the same check (1.6 eV off, no better than no change), and oxynitrides, the interface's own dipole and the other properties are unchecked.", "properties": {"barrier for holes": {"bar": "missed, with an error in a change of 0.63 eV, where 0.5 was allowed and predicting no change gives 1.03", "least_change_taken_as_resolved": "0.65 eV"}}, "failed": {"barrier for electrons": "an error in a change of 1.63 eV, against a bar of 0.50 and 1.60 for predicting no change"}}, "known_limit": "Against 12 measured cases on GaN and SiC, ten of this method's conduction edges were within about 0.8 eV, as often high as low. MgO's was about 3 eV too low, and that of an oxide of Al and Ti 1.5 eV too high. So a change in the barrier for electrons between insulators was no better than predicting none.", "caveats": ["By our own rule, a cell is partly crystallised if its cations' strongest Bragg peak is over half a perfect crystal's. Glassy ones have 0.15 to 0.4 of it, and some lie between.", "The hybrid's gaps of these glasses can miss those of real films by about 2 eV either way. Silica's is 9.9 eV against a measured 8.9 (Afanas'ev and Stesmans, 2000), and MgO's barriers on GaN are 2.3 eV for holes and 0.1 for electrons, against a measured 1.2 and 2.8 (Supardan and colleagues, 2019)."], "against_photoemission": "This very pair wasn't compared. In the check's Al₂O₃ on GaN, the insulator's conduction edge over the channel's valence edge is 0.13 eV above the median of 3 series of measurements (whose values span 0.8 eV), and the barrier for holes is within 0.1 eV of the median of 2 series of measurements (whose values span 0.8 eV). Nitrogen moves the valence edge, and this design may miss by another amount.", "quench_ps": 13.8, "partly_crystallised": false, "strongest_bragg_peak_of_the_cations": 0.159, "barriers_ev": {"electrons": 2.782, "holes": 0.502}, "r2scan_gap_at_one_k_point_ev": 0.378, "largest_force_left_ev_angstrom": 0.077, "structure_from_learned_potential": {"lattice_angstrom": [[9.567, 5.524, 0.0], [-9.567, 5.524, 0.0], [0.0, 0.0, 47.786]], "sites_fractional": [["Ga", 0.9942, 0.4982, 0.5841], ["Ga", 0.1673, 0.8342, 0.5861], ["Ga", 0.9956, 0.992, 0.5871], ["Ga", 0.1626, 0.3364, 0.5861], ["Ga", 0.3402, 0.6764, 0.5885], ["Ga", 0.3365, 0.1722, 0.5873], ["Ga", 0.4963, 0.5042, 0.5849], ["Ga", 0.669, 0.8382, 0.5865], ["Ga", 0.4983, 0.0057, 0.5863], ["Ga", 0.6545, 0.3401, 0.59], ["Ga", 0.8189, 0.6499, 0.584], ["Ga", 0.8298, 0.1638, 0.5883], ["N", 0.1685, 0.6653, 0.5747], ["N", 0.3331, 0.0047, 0.573], ["N", 0.1621, 0.1654, 0.5752], ["N", 0.3281, 0.5043, 0.5735], ["N", 0.5021, 0.8397, 0.5736], ["N", 0.4952, 0.3396, 0.5726], ["N", 0.6621, 0.6702, 0.573], ["N", 0.8352, 0.0027, 0.5737], ["N", 0.6686, 0.173, 0.5753], ["N", 0.8307, 0.492, 0.5705], ["N", 0.9925, 0.8238, 0.5737], ["N", 0.995, 0.3299, 0.5741], ["Ga", 0.1676, 0.6666, 0.533], ["Ga", 0.3339, 0.0013, 0.5324], ["Ga", 0.1663, 0.1663, 0.5333], ["Ga", 0.3326, 0.5009, 0.5326], ["Ga", 0.5002, 0.8342, 0.5327], ["Ga", 0.5003, 0.3339, 0.5325], ["Ga", 0.6661, 0.6673, 0.5321], ["Ga", 0.8339, 0.0008, 0.5328], ["Ga", 0.6678, 0.1689, 0.5338], ["Ga", 0.8324, 0.4982, 0.5312], ["Ga", 0.9991, 0.832, 0.5327], ["Ga", 0.9988, 0.332, 0.5326], ["N", 0.0, 0.5, 0.5194], ["N", 0.1667, 0.8333, 0.5194], ["N", 0.0, 0.0, 0.5194], ["N", 0.1667, 0.3333, 0.5194], ["N", 0.3333, 0.6667, 0.5194], ["N", 0.3333, 0.1667, 0.5194], ["N", 0.5, 0.5, 0.5194], ["N", 0.6667, 0.8333, 0.5194], ["N", 0.5, 0.0, 0.5194], ["N", 0.6667, 0.3333, 0.5194], ["N", 0.8333, 0.6667, 0.5194], ["N", 0.8333, 0.1667, 0.5194], ["Ga", 0.0, 0.5, 0.4784], ["Ga", 0.1667, 0.8333, 0.4784], ["Ga", 0.0, 0.0, 0.4784], ["Ga", 0.1667, 0.3333, 0.4784], ["Ga", 0.3333, 0.6667, 0.4784], ["Ga", 0.3333, 0.1667, 0.4784], ["Ga", 0.5, 0.5, 0.4784], ["Ga", 0.6667, 0.8333, 0.4784], ["Ga", 0.5, 0.0, 0.4784], ["Ga", 0.6667, 0.3333, 0.4784], ["Ga", 0.8333, 0.6667, 0.4784], ["Ga", 0.8333, 0.1667, 0.4784], ["N", 0.1667, 0.6667, 0.4651], ["N", 0.3333, 1.0, 0.4651], ["N", 0.1667, 0.1667, 0.4651], ["N", 0.3333, 0.5, 0.4651], ["N", 0.5, 0.8333, 0.4651], ["N", 0.5, 0.3333, 0.4651], ["N", 0.6667, 0.6667, 0.4651], ["N", 0.8333, 1.0, 0.4651], ["N", 0.6667, 0.1667, 0.4651], ["N", 0.8333, 0.5, 0.4651], ["N", 0.0, 0.8333, 0.4651], ["N", 1.0, 0.3333, 0.4651], ["Ga", 0.1667, 0.6667, 0.4241], ["Ga", 0.3333, 1.0, 0.4241], ["Ga", 0.1667, 0.1667, 0.4241], ["Ga", 0.3333, 0.5, 0.4241], ["Ga", 0.5, 0.8333, 0.4241], ["Ga", 0.5, 0.3333, 0.4241], ["Ga", 0.6667, 0.6667, 0.4241], ["Ga", 0.8333, 1.0, 0.4241], ["Ga", 0.6667, 0.1667, 0.4241], ["Ga", 0.8333, 0.5, 0.4241], ["Ga", 0.0, 0.8333, 0.4241], ["Ga", 1.0, 0.3333, 0.4241], ["N", 0.0, 0.5, 0.4107], ["N", 0.1667, 0.8333, 0.4107], ["N", 0.0, 0.0, 0.4107], ["N", 0.1667, 0.3333, 0.4107], ["N", 0.3333, 0.6667, 0.4107], ["N", 0.3333, 0.1667, 0.4107], ["N", 0.5, 0.5, 0.4107], ["N", 0.6667, 0.8333, 0.4107], ["N", 0.5, 0.0, 0.4107], ["N", 0.6667, 0.3333, 0.4107], ["N", 0.8333, 0.6667, 0.4107], ["N", 0.8333, 0.1667, 0.4107], ["Ga", 0.0, 0.5, 0.3697], ["Ga", 0.1667, 0.8333, 0.3697], ["Ga", 0.0, 0.0, 0.3697], ["Ga", 0.1667, 0.3333, 0.3697], ["Ga", 0.3333, 0.6667, 0.3697], ["Ga", 0.3333, 0.1667, 0.3697], ["Ga", 0.5, 0.5, 0.3697], ["Ga", 0.6667, 0.8333, 0.3697], ["Ga", 0.5, 0.0, 0.3697], ["Ga", 0.6667, 0.3333, 0.3697], ["Ga", 0.8333, 0.6667, 0.3697], ["Ga", 0.8333, 0.1667, 0.3697], ["N", 0.1667, 0.6667, 0.3564], ["N", 0.3333, 1.0, 0.3564], ["N", 0.1667, 0.1667, 0.3564], ["N", 0.3333, 0.5, 0.3564], ["N", 0.5, 0.8333, 0.3564], ["N", 0.5, 0.3333, 0.3564], ["N", 0.6667, 0.6667, 0.3564], ["N", 0.8333, 1.0, 0.3564], ["N", 0.6667, 0.1667, 0.3564], ["N", 0.8333, 0.5, 0.3564], ["N", 0.0, 0.8333, 0.3564], ["N", 1.0, 0.3333, 0.3564], ["H", 0.3333, 1.0, 0.335], ["H", 0.1667, 0.1667, 0.335], ["H", 0.3333, 0.5, 0.335], ["H", 0.5, 0.8333, 0.335], ["H", 0.6667, 0.6667, 0.335], ["H", 0.6667, 0.1667, 0.335], ["H", 0.8333, 0.5, 0.335], ["H", 0.0, 0.8333, 0.335], ["H", 1.0, 0.3333, 0.335], ["Ga", 0.9966, 0.4984, 0.9989], ["Ga", 0.1813, 0.839, 0.9995], ["Ga", 0.0035, 0.0014, 0.0013], ["Ga", 0.1541, 0.33, 0.9972], ["Ga", 0.347, 0.6588, 0.0003], ["Ga", 0.3338, 0.178, 0.0014], ["Ga", 0.4949, 0.5099, 0.9999], ["Ga", 0.6686, 0.8385, 0.9997], ["Ga", 0.5049, 0.0066, 0.0019], ["Ga", 0.6645, 0.3406, 0.9982], ["Ga", 0.8434, 0.6727, 0.0005], ["Ga", 0.8297, 0.1676, 0.9992], ["N", 0.1745, 0.6659, 0.01], ["N", 0.3385, 0.0091, 0.0129], ["N", 0.1643, 0.1692, 0.0138], ["N", 0.3207, 0.487, 0.0151], ["N", 0.5011, 0.8355, 0.0138], ["N", 0.5001, 0.3436, 0.0136], ["N", 0.6734, 0.6724, 0.0116], ["N", 0.8357, 0.0013, 0.0131], ["N", 0.6664, 0.1746, 0.0139], ["N", 0.8353, 0.5042, 0.0134], ["N", 0.0106, 0.8365, 0.0134], ["N", 0.9937, 0.3338, 0.0135], ["Ga", 0.1674, 0.6657, 0.0534], ["Ga", 0.3341, 0.0015, 0.0545], ["Ga", 0.1666, 0.1682, 0.0543], ["Ga", 0.331, 0.497, 0.0549], ["Ga", 0.5001, 0.8333, 0.0547], ["Ga", 0.5008, 0.3351, 0.0542], ["Ga", 0.6676, 0.6672, 0.0539], ["Ga", 0.8337, 0.0007, 0.0542], ["Ga", 0.6676, 0.1688, 0.0543], ["Ga", 0.8333, 0.4997, 0.0541], ["Ga", 0.0014, 0.8338, 0.0544], ["Ga", 0.9998, 0.3333, 0.0539], ["N", 0.0, 0.5, 0.0677], ["N", 0.1667, 0.8333, 0.0677], ["N", 0.0, 0.0, 0.0677], ["N", 0.1667, 0.3333, 0.0677], ["N", 0.3333, 0.6667, 0.0677], ["N", 0.3333, 0.1667, 0.0677], ["N", 0.5, 0.5, 0.0677], ["N", 0.6667, 0.8333, 0.0677], ["N", 0.5, 0.0, 0.0677], ["N", 0.6667, 0.3333, 0.0677], ["N", 0.8333, 0.6667, 0.0677], ["N", 0.8333, 0.1667, 0.0677], ["Ga", 0.0, 0.5, 0.1087], ["Ga", 0.1667, 0.8333, 0.1087], ["Ga", 0.0, 0.0, 0.1087], ["Ga", 0.1667, 0.3333, 0.1087], ["Ga", 0.3333, 0.6667, 0.1087], ["Ga", 0.3333, 0.1667, 0.1087], ["Ga", 0.5, 0.5, 0.1087], ["Ga", 0.6667, 0.8333, 0.1087], ["Ga", 0.5, 0.0, 0.1087], ["Ga", 0.6667, 0.3333, 0.1087], ["Ga", 0.8333, 0.6667, 0.1087], ["Ga", 0.8333, 0.1667, 0.1087], ["N", 0.1667, 0.6667, 0.1221], ["N", 0.3333, 1.0, 0.1221], ["N", 0.1667, 0.1667, 0.1221], ["N", 0.3333, 0.5, 0.1221], ["N", 0.5, 0.8333, 0.1221], ["N", 0.5, 0.3333, 0.1221], ["N", 0.6667, 0.6667, 0.1221], ["N", 0.8333, 1.0, 0.1221], ["N", 0.6667, 0.1667, 0.1221], ["N", 0.8333, 0.5, 0.1221], ["N", 0.0, 0.8333, 0.1221], ["N", 1.0, 0.3333, 0.1221], ["Ga", 0.1667, 0.6667, 0.163], ["Ga", 0.3333, 1.0, 0.163], ["Ga", 0.1667, 0.1667, 0.163], ["Ga", 0.3333, 0.5, 0.163], ["Ga", 0.5, 0.8333, 0.163], ["Ga", 0.5, 0.3333, 0.163], ["Ga", 0.6667, 0.6667, 0.163], ["Ga", 0.8333, 1.0, 0.163], ["Ga", 0.6667, 0.1667, 0.163], ["Ga", 0.8333, 0.5, 0.163], ["Ga", 0.0, 0.8333, 0.163], ["Ga", 1.0, 0.3333, 0.163], ["N", 0.0, 0.5, 0.1764], ["N", 0.1667, 0.8333, 0.1764], ["N", 0.0, 0.0, 0.1764], ["N", 0.1667, 0.3333, 0.1764], ["N", 0.3333, 0.6667, 0.1764], ["N", 0.3333, 0.1667, 0.1764], ["N", 0.5, 0.5, 0.1764], ["N", 0.6667, 0.8333, 0.1764], ["N", 0.5, 0.0, 0.1764], ["N", 0.6667, 0.3333, 0.1764], ["N", 0.8333, 0.6667, 0.1764], ["N", 0.8333, 0.1667, 0.1764], ["Ga", 0.0, 0.5, 0.2174], ["Ga", 0.1667, 0.8333, 0.2174], ["Ga", 0.0, 0.0, 0.2174], ["Ga", 0.1667, 0.3333, 0.2174], ["Ga", 0.3333, 0.6667, 0.2174], ["Ga", 0.3333, 0.1667, 0.2174], ["Ga", 0.5, 0.5, 0.2174], ["Ga", 0.6667, 0.8333, 0.2174], ["Ga", 0.5, 0.0, 0.2174], ["Ga", 0.6667, 0.3333, 0.2174], ["Ga", 0.8333, 0.6667, 0.2174], ["Ga", 0.8333, 0.1667, 0.2174], ["N", 0.1667, 0.6667, 0.2308], ["N", 0.3333, 1.0, 0.2308], ["N", 0.1667, 0.1667, 0.2308], ["N", 0.3333, 0.5, 0.2308], ["N", 0.5, 0.8333, 0.2308], ["N", 0.5, 0.3333, 0.2308], ["N", 0.6667, 0.6667, 0.2308], ["N", 0.8333, 1.0, 0.2308], ["N", 0.6667, 0.1667, 0.2308], ["N", 0.8333, 0.5, 0.2308], ["N", 0.0, 0.8333, 0.2308], ["N", 1.0, 0.3333, 0.2308], ["H", 0.3333, 1.0, 0.2521], ["H", 0.1667, 0.1667, 0.2521], ["H", 0.3333, 0.5, 0.2521], ["H", 0.5, 0.8333, 0.2521], ["H", 0.6667, 0.6667, 0.2521], ["H", 0.6667, 0.1667, 0.2521], ["H", 0.8333, 0.5, 0.2521], ["H", 0.0, 0.8333, 0.2521], ["H", 1.0, 0.3333, 0.2521], ["N", 0.8288, 0.3202, 0.8584], ["O", 0.4154, 0.8225, 0.6808], ["Al", 0.977, 0.5567, 0.7825], ["Al", 0.0509, 0.4262, 0.6456], ["Al", 0.0345, 0.2295, 0.6906], ["O", 0.9526, 0.4717, 0.624], ["O", 0.5944, 0.6003, 0.7577], ["Al", 0.5072, 0.6418, 0.7324], ["O", 0.7241, 0.3093, 0.8146], ["Al", 0.7807, 0.4297, 0.73], ["Al", 0.6343, 0.1858, 0.8451], ["O", 0.332, 0.4968, 0.733], ["B", 0.3458, 0.2564, 0.6878], ["O", 0.7222, 0.519, 0.6143], ["Al", 0.8782, 0.4476, 0.8887], ["O", 0.2117, 0.8668, 0.9592], ["O", 0.2859, 0.8298, 0.9052], ["O", 0.529, 0.711, 0.8458], ["O", 0.2886, 0.1939, 0.8265], ["Al", 0.9484, 0.3044, 0.9463], ["O", 0.5954, 0.7053, 0.7017], ["Al", 0.928, 0.2438, 0.8807], ["Al", 0.8916, 0.9737, 0.8623], ["B", 0.5831, 0.1381, 0.6357], ["O", 0.4273, 0.7803, 0.9302], ["O", 0.3194, 0.2298, 0.6253], ["Al", 0.2347, 0.3064, 0.7375], ["O", 0.7243, 0.6846, 0.8108], ["Al", 0.0223, 0.9598, 0.7636], ["O", 0.3249, 0.6432, 0.889], ["N", 0.2129, 0.246, 0.6763], ["N", 0.5227, 0.4231, 0.806], ["N", 0.5167, 0.2385, 0.8585], ["B", 0.6932, 0.8015, 0.6859], ["O", 0.4352, 0.1011, 0.923], ["O", 0.2221, 0.6781, 0.7258], ["O", 0.0617, 0.0725, 0.8486], ["B", 0.4356, 0.2381, 0.6395], ["O", 0.7766, 0.9092, 0.8336], ["N", 0.7911, 0.1456, 0.9598], ["O", 0.3516, 0.2491, 0.7167], ["Al", 0.459, 0.1758, 0.7336], ["O", 0.9169, 0.339, 0.9106], ["Al", 0.3085, 0.6652, 0.6647], ["B", 0.8453, 0.3824, 0.8311], ["O", 0.092, 0.9844, 0.7311], ["N", 0.6271, 0.2749, 0.7177], ["Al", 0.3705, 0.2606, 0.7919], ["O", 0.4538, 0.7649, 0.7419], ["O", 0.6077, 0.8133, 0.7932], ["Al", 0.5549, 0.8727, 0.6462], ["O", 0.0473, 0.7411, 0.7], ["O", 0.4527, 0.5021, 0.6237], ["Al", 0.8415, 0.9401, 0.6482], ["N", 0.2262, 0.2361, 0.7711], ["O", 0.5843, 0.017, 0.8364], ["B", 0.118, 0.0921, 0.6726], ["Al", 0.6005, 0.8777, 0.827], ["Al", 0.4942, 0.3836, 0.8444], ["N", 0.6508, 0.3776, 0.9604], ["O", 0.8543, 0.7936, 0.8695], ["N", 0.689, 0.2027, 0.6567], ["O", 0.0068, 0.6154, 0.8736], ["O", 0.3315, 0.214, 0.9626], ["Al", 0.7915, 0.8648, 0.795], ["B", 0.8143, 0.2026, 0.6512], ["O", 0.1309, 0.5626, 0.6709], ["O", 0.8455, 0.0658, 0.8838], ["Al", 0.7704, 0.637, 0.7544], ["O", 0.364, 0.5338, 0.6638], ["N", 0.1438, 0.8248, 0.8316], ["Al", 0.1978, 0.4781, 0.8048], ["O", 0.5998, 0.641, 0.9194], ["B", 0.1533, 0.0075, 0.9004], ["Al", 0.3571, 0.5845, 0.8586], ["Al", 0.0728, 0.5977, 0.7055], ["N", 0.7964, 0.4896, 0.7679], ["Al", 0.1812, 0.0086, 0.8373], ["Al", 0.4882, 0.2648, 0.9424], ["Al", 0.5445, 0.6072, 0.7938], ["O", 0.4572, 0.6199, 0.9721], ["O", 0.3615, 0.5667, 0.7875], ["N", 0.1049, 0.2951, 0.9587], ["Al", 0.6368, 0.3077, 0.681], ["N", 0.3986, 0.7029, 0.6294], ["O", 0.9384, 0.2867, 0.6682], ["Al", 0.4198, 0.1731, 0.8899], ["B", 0.4212, 0.59, 0.6374], ["Al", 0.1804, 0.2705, 0.8493], ["Al", 0.8212, 0.5099, 0.947], ["Al", 0.3829, 0.8369, 0.7179], ["Al", 0.844, 0.5354, 0.6388], ["O", 0.6264, 0.5373, 0.8643], ["Al", 0.2809, 0.6032, 0.7543], ["O", 0.9756, 0.9459, 0.6254], ["O", 0.7852, 0.5977, 0.7193], ["N", 0.1123, 0.9713, 0.7975], ["O", 0.902, 0.6895, 0.9612], ["O", 0.5375, 0.0016, 0.6267], ["Al", 0.8651, 0.67, 0.6865], ["O", 0.1175, 0.3035, 0.8165], ["N", 0.4555, 0.2731, 0.6688], ["B", 0.6681, 0.0165, 0.9586], ["O", 0.0634, 0.7369, 0.7827], ["O", 0.9447, 0.7055, 0.65], ["O", 0.4848, 0.3409, 0.9096], ["O", 0.1698, 0.1173, 0.915], ["N", 0.1571, 0.9911, 0.6726], ["Al", 0.9317, 0.7123, 0.8892], ["O", 0.3542, 0.4224, 0.8536], ["O", 0.978, 0.0698, 0.6719], ["Al", 0.3748, 0.9253, 0.9365], ["O", 0.7721, 0.483, 0.672], ["O", 0.9396, 0.4543, 0.7193], ["Al", 0.0794, 0.8765, 0.6429], ["N", 0.8073, 0.5451, 0.9088], ["O", 0.1986, 0.8611, 0.6228], ["O", 0.853, 0.8096, 0.764], ["N", 0.5233, 0.2105, 0.6215], ["B", 0.1049, 0.8393, 0.8031], ["O", 0.1581, 0.3749, 0.6267], ["O", 0.6856, 0.8527, 0.6252], ["O", 0.9573, 0.5047, 0.8203], ["O", 0.6893, 0.9148, 0.673], ["Al", 0.1586, 0.1711, 0.9488], ["O", 0.0517, 0.8673, 0.91], ["Al", 0.6423, 0.3706, 0.789], ["Al", 0.1081, 0.6537, 0.8426], ["O", 0.0425, 0.9949, 0.9628], ["Al", 0.6972, 0.703, 0.8468], ["O", 0.4885, 0.2224, 0.7707], ["O", 0.8062, 0.7937, 0.6758], ["O", 0.9493, 0.4618, 0.9602], ["O", 0.8408, 0.1408, 0.6285], ["B", 0.3405, 0.7446, 0.9061], ["Al", 0.1644, 0.9255, 0.7076], ["Al", 0.6224, 0.517, 0.902], ["O", 0.6646, 0.8838, 0.9599], ["O", 0.3501, 0.9821, 0.7214], ["O", 0.5285, 0.9995, 0.9621], ["O", 0.1011, 0.3208, 0.8736], ["Al", 0.2925, 0.3561, 0.6448], ["O", 0.0735, 0.2675, 0.724], ["O", 0.2245, 0.5854, 0.8354], ["Al", 0.0474, 0.8496, 0.9485], ["Al", 0.5399, 0.7188, 0.9418], ["Al", 0.0961, 0.1485, 0.7986], ["O", 0.2411, 0.0349, 0.8778], ["O", 0.929, 0.039, 0.784], ["O", 0.1196, 0.5216, 0.776]]}, "structure_after_r2scan": {"lattice_angstrom": [[9.567, 5.524, 0.0], [-9.567, 5.524, 0.0], [0.0, 0.0, 47.786]], "sites_fractional": [["Ga", 0.9954, 0.4953, 0.5846], ["Ga", 0.1687, 0.8312, 0.5864], ["Ga", 0.9959, 0.9877, 0.5882], ["Ga", 0.1637, 0.3338, 0.5865], ["Ga", 0.3419, 0.6732, 0.5895], ["Ga", 0.3363, 0.1689, 0.5873], ["Ga", 0.498, 0.5012, 0.5852], ["Ga", 0.6706, 0.8365, 0.5872], ["Ga", 0.4998, 0.0039, 0.5873], ["Ga", 0.6559, 0.3366, 0.5904], ["Ga", 0.8205, 0.6473, 0.5846], ["Ga", 0.8319, 0.163, 0.5879], ["N", 0.1701, 0.6624, 0.5749], ["N", 0.3345, 0.0027, 0.5733], ["N", 0.1622, 0.1624, 0.5754], ["N", 0.3299, 0.502, 0.5737], ["N", 0.503, 0.8375, 0.5741], ["N", 0.4965, 0.3365, 0.5728], ["N", 0.6638, 0.6681, 0.5733], ["N", 0.8371, 0.0003, 0.574], ["N", 0.669, 0.1699, 0.575], ["N", 0.8323, 0.4896, 0.5707], ["N", 0.9938, 0.821, 0.5738], ["N", 0.9977, 0.3289, 0.5738], ["Ga", 0.1678, 0.6661, 0.5333], ["Ga", 0.3343, 0.001, 0.5327], ["Ga", 0.1659, 0.1658, 0.5336], ["Ga", 0.3326, 0.5009, 0.5329], ["Ga", 0.5002, 0.834, 0.5332], ["Ga", 0.5005, 0.3336, 0.5326], ["Ga", 0.6663, 0.6673, 0.5324], ["Ga", 0.8341, 0.0004, 0.5331], ["Ga", 0.6676, 0.1682, 0.5339], ["Ga", 0.8327, 0.4981, 0.5315], ["Ga", 0.9992, 0.8317, 0.533], ["Ga", 0.9992, 0.3321, 0.5327], ["N", 0.0, 0.5, 0.5194], ["N", 0.1667, 0.8333, 0.5194], ["N", 0.0, 0.0, 0.5194], ["N", 0.1667, 0.3333, 0.5194], ["N", 0.3333, 0.6667, 0.5194], ["N", 0.3333, 0.1667, 0.5194], ["N", 0.5, 0.5, 0.5194], ["N", 0.6667, 0.8333, 0.5194], ["N", 0.5, 0.0, 0.5194], ["N", 0.6667, 0.3333, 0.5194], ["N", 0.8333, 0.6667, 0.5194], ["N", 0.8333, 0.1667, 0.5194], ["Ga", 0.0, 0.5, 0.4784], ["Ga", 0.1667, 0.8333, 0.4784], ["Ga", 0.0, 0.0, 0.4784], ["Ga", 0.1667, 0.3333, 0.4784], ["Ga", 0.3333, 0.6667, 0.4784], ["Ga", 0.3333, 0.1667, 0.4784], ["Ga", 0.5, 0.5, 0.4784], ["Ga", 0.6667, 0.8333, 0.4784], ["Ga", 0.5, 0.0, 0.4784], ["Ga", 0.6667, 0.3333, 0.4784], ["Ga", 0.8333, 0.6667, 0.4784], ["Ga", 0.8333, 0.1667, 0.4784], ["N", 0.1667, 0.6667, 0.4651], ["N", 0.3333, 1.0, 0.4651], ["N", 0.1667, 0.1667, 0.4651], ["N", 0.3333, 0.5, 0.4651], ["N", 0.5, 0.8333, 0.4651], ["N", 0.5, 0.3333, 0.4651], ["N", 0.6667, 0.6667, 0.4651], ["N", 0.8333, 1.0, 0.4651], ["N", 0.6667, 0.1667, 0.4651], ["N", 0.8333, 0.5, 0.4651], ["N", 0.0, 0.8333, 0.4651], ["N", 1.0, 0.3333, 0.4651], ["Ga", 0.1667, 0.6667, 0.4241], ["Ga", 0.3333, 1.0, 0.4241], ["Ga", 0.1667, 0.1667, 0.4241], ["Ga", 0.3333, 0.5, 0.4241], ["Ga", 0.5, 0.8333, 0.4241], ["Ga", 0.5, 0.3333, 0.4241], ["Ga", 0.6667, 0.6667, 0.4241], ["Ga", 0.8333, 1.0, 0.4241], ["Ga", 0.6667, 0.1667, 0.4241], ["Ga", 0.8333, 0.5, 0.4241], ["Ga", 0.0, 0.8333, 0.4241], ["Ga", 1.0, 0.3333, 0.4241], ["N", 0.0, 0.5, 0.4107], ["N", 0.1667, 0.8333, 0.4107], ["N", 0.0, 0.0, 0.4107], ["N", 0.1667, 0.3333, 0.4107], ["N", 0.3333, 0.6667, 0.4107], ["N", 0.3333, 0.1667, 0.4107], ["N", 0.5, 0.5, 0.4107], ["N", 0.6667, 0.8333, 0.4107], ["N", 0.5, 0.0, 0.4107], ["N", 0.6667, 0.3333, 0.4107], ["N", 0.8333, 0.6667, 0.4107], ["N", 0.8333, 0.1667, 0.4107], ["Ga", 0.0, 0.5, 0.3697], ["Ga", 0.1667, 0.8333, 0.3697], ["Ga", 0.0, 0.0, 0.3697], ["Ga", 0.1667, 0.3333, 0.3697], ["Ga", 0.3333, 0.6667, 0.3697], ["Ga", 0.3333, 0.1667, 0.3697], ["Ga", 0.5, 0.5, 0.3697], ["Ga", 0.6667, 0.8333, 0.3697], ["Ga", 0.5, 0.0, 0.3697], ["Ga", 0.6667, 0.3333, 0.3697], ["Ga", 0.8333, 0.6667, 0.3697], ["Ga", 0.8333, 0.1667, 0.3697], ["N", 0.1667, 0.6667, 0.3564], ["N", 0.3333, 1.0, 0.3564], ["N", 0.1667, 0.1667, 0.3564], ["N", 0.3333, 0.5, 0.3564], ["N", 0.5, 0.8333, 0.3564], ["N", 0.5, 0.3333, 0.3564], ["N", 0.6667, 0.6667, 0.3564], ["N", 0.8333, 1.0, 0.3564], ["N", 0.6667, 0.1667, 0.3564], ["N", 0.8333, 0.5, 0.3564], ["N", 0.0, 0.8333, 0.3564], ["N", 1.0, 0.3333, 0.3564], ["H", 0.3333, 1.0, 0.335], ["H", 0.1667, 0.1667, 0.335], ["H", 0.3333, 0.5, 0.335], ["H", 0.5, 0.8333, 0.335], ["H", 0.6667, 0.6667, 0.335], ["H", 0.6667, 0.1667, 0.335], ["H", 0.8333, 0.5, 0.335], ["H", 0.0, 0.8333, 0.335], ["H", 1.0, 0.3333, 0.335], ["Ga", 0.9956, 0.4968, 0.999], ["Ga", 0.1798, 0.8376, 0.9995], ["Ga", 0.0025, 0.9998, 0.0013], ["Ga", 0.1535, 0.3283, 0.9972], ["Ga", 0.3467, 0.6577, 0.0002], ["Ga", 0.3328, 0.1766, 0.0015], ["Ga", 0.4947, 0.5082, 0.9996], ["Ga", 0.6676, 0.8369, 0.9997], ["Ga", 0.5038, 0.005, 0.0021], ["Ga", 0.6633, 0.3389, 0.9984], ["Ga", 0.8426, 0.671, 0.0005], ["Ga", 0.8288, 0.1665, 0.9995], ["N", 0.1738, 0.6648, 0.0101], ["N", 0.3378, 0.0077, 0.013], ["N", 0.1636, 0.1677, 0.014], ["N", 0.3211, 0.4863, 0.0151], ["N", 0.5008, 0.8344, 0.014], ["N", 0.4989, 0.3423, 0.0138], ["N", 0.6731, 0.6716, 0.0118], ["N", 0.8349, 0.9999, 0.0133], ["N", 0.6652, 0.1727, 0.0142], ["N", 0.8347, 0.503, 0.0137], ["N", 0.0098, 0.835, 0.0136], ["N", 0.9932, 0.3327, 0.0137], ["Ga", 0.1674, 0.6655, 0.0532], ["Ga", 0.334, 0.0015, 0.0544], ["Ga", 0.1664, 0.1681, 0.0543], ["Ga", 0.3309, 0.4969, 0.0548], ["Ga", 0.5, 0.8332, 0.0546], ["Ga", 0.5005, 0.335, 0.0542], ["Ga", 0.6676, 0.6671, 0.0538], ["Ga", 0.8337, 0.0005, 0.0541], ["Ga", 0.6673, 0.1686, 0.0544], ["Ga", 0.8332, 0.4996, 0.0541], ["Ga", 0.0013, 0.8336, 0.0544], ["Ga", 0.9997, 0.3332, 0.0539], ["N", 0.0, 0.5, 0.0677], ["N", 0.1667, 0.8333, 0.0677], ["N", 0.0, 0.0, 0.0677], ["N", 0.1667, 0.3333, 0.0677], ["N", 0.3333, 0.6667, 0.0677], ["N", 0.3333, 0.1667, 0.0677], ["N", 0.5, 0.5, 0.0677], ["N", 0.6667, 0.8333, 0.0677], ["N", 0.5, 0.0, 0.0677], ["N", 0.6667, 0.3333, 0.0677], ["N", 0.8333, 0.6667, 0.0677], ["N", 0.8333, 0.1667, 0.0677], ["Ga", 0.0, 0.5, 0.1087], ["Ga", 0.1667, 0.8333, 0.1087], ["Ga", 0.0, 0.0, 0.1087], ["Ga", 0.1667, 0.3333, 0.1087], ["Ga", 0.3333, 0.6667, 0.1087], ["Ga", 0.3333, 0.1667, 0.1087], ["Ga", 0.5, 0.5, 0.1087], ["Ga", 0.6667, 0.8333, 0.1087], ["Ga", 0.5, 0.0, 0.1087], ["Ga", 0.6667, 0.3333, 0.1087], ["Ga", 0.8333, 0.6667, 0.1087], ["Ga", 0.8333, 0.1667, 0.1087], ["N", 0.1667, 0.6667, 0.1221], ["N", 0.3333, 1.0, 0.1221], ["N", 0.1667, 0.1667, 0.1221], ["N", 0.3333, 0.5, 0.1221], ["N", 0.5, 0.8333, 0.1221], ["N", 0.5, 0.3333, 0.1221], ["N", 0.6667, 0.6667, 0.1221], ["N", 0.8333, 1.0, 0.1221], ["N", 0.6667, 0.1667, 0.1221], ["N", 0.8333, 0.5, 0.1221], ["N", 0.0, 0.8333, 0.1221], ["N", 1.0, 0.3333, 0.1221], ["Ga", 0.1667, 0.6667, 0.163], ["Ga", 0.3333, 1.0, 0.163], ["Ga", 0.1667, 0.1667, 0.163], ["Ga", 0.3333, 0.5, 0.163], ["Ga", 0.5, 0.8333, 0.163], ["Ga", 0.5, 0.3333, 0.163], ["Ga", 0.6667, 0.6667, 0.163], ["Ga", 0.8333, 1.0, 0.163], ["Ga", 0.6667, 0.1667, 0.163], ["Ga", 0.8333, 0.5, 0.163], ["Ga", 0.0, 0.8333, 0.163], ["Ga", 1.0, 0.3333, 0.163], ["N", 0.0, 0.5, 0.1764], ["N", 0.1667, 0.8333, 0.1764], ["N", 0.0, 0.0, 0.1764], ["N", 0.1667, 0.3333, 0.1764], ["N", 0.3333, 0.6667, 0.1764], ["N", 0.3333, 0.1667, 0.1764], ["N", 0.5, 0.5, 0.1764], ["N", 0.6667, 0.8333, 0.1764], ["N", 0.5, 0.0, 0.1764], ["N", 0.6667, 0.3333, 0.1764], ["N", 0.8333, 0.6667, 0.1764], ["N", 0.8333, 0.1667, 0.1764], ["Ga", 0.0, 0.5, 0.2174], ["Ga", 0.1667, 0.8333, 0.2174], ["Ga", 0.0, 0.0, 0.2174], ["Ga", 0.1667, 0.3333, 0.2174], ["Ga", 0.3333, 0.6667, 0.2174], ["Ga", 0.3333, 0.1667, 0.2174], ["Ga", 0.5, 0.5, 0.2174], ["Ga", 0.6667, 0.8333, 0.2174], ["Ga", 0.5, 0.0, 0.2174], ["Ga", 0.6667, 0.3333, 0.2174], ["Ga", 0.8333, 0.6667, 0.2174], ["Ga", 0.8333, 0.1667, 0.2174], ["N", 0.1667, 0.6667, 0.2308], ["N", 0.3333, 1.0, 0.2308], ["N", 0.1667, 0.1667, 0.2308], ["N", 0.3333, 0.5, 0.2308], ["N", 0.5, 0.8333, 0.2308], ["N", 0.5, 0.3333, 0.2308], ["N", 0.6667, 0.6667, 0.2308], ["N", 0.8333, 1.0, 0.2308], ["N", 0.6667, 0.1667, 0.2308], ["N", 0.8333, 0.5, 0.2308], ["N", 0.0, 0.8333, 0.2308], ["N", 1.0, 0.3333, 0.2308], ["H", 0.3333, 1.0, 0.2521], ["H", 0.1667, 0.1667, 0.2521], ["H", 0.3333, 0.5, 0.2521], ["H", 0.5, 0.8333, 0.2521], ["H", 0.6667, 0.6667, 0.2521], ["H", 0.6667, 0.1667, 0.2521], ["H", 0.8333, 0.5, 0.2521], ["H", 0.0, 0.8333, 0.2521], ["H", 1.0, 0.3333, 0.2521], ["N", 0.8271, 0.313, 0.8593], ["O", 0.4194, 0.8126, 0.6817], ["Al", 0.9765, 0.5488, 0.7837], ["Al", 0.0515, 0.4162, 0.6458], ["Al", 0.0343, 0.2169, 0.6908], ["O", 0.9549, 0.4657, 0.6244], ["O", 0.5923, 0.5878, 0.7589], ["Al", 0.5059, 0.6302, 0.7338], ["O", 0.7217, 0.3001, 0.8155], ["Al", 0.7816, 0.4172, 0.7315], ["Al", 0.6318, 0.179, 0.8461], ["O", 0.3308, 0.4866, 0.7339], ["B", 0.3465, 0.2447, 0.6883], ["O", 0.7265, 0.5175, 0.6147], ["Al", 0.8759, 0.4416, 0.8893], ["O", 0.2098, 0.8639, 0.9596], ["O", 0.2803, 0.8215, 0.9059], ["O", 0.5251, 0.7045, 0.8473], ["O", 0.2823, 0.1856, 0.8273], ["Al", 0.9468, 0.3009, 0.9466], ["O", 0.5924, 0.6883, 0.7028], ["Al", 0.9242, 0.2359, 0.8814], ["Al", 0.8869, 0.9663, 0.8636], ["B", 0.5882, 0.1314, 0.6367], ["O", 0.4269, 0.7785, 0.9306], ["O", 0.3237, 0.2216, 0.6254], ["Al", 0.2344, 0.2969, 0.7382], ["O", 0.7208, 0.6766, 0.8122], ["Al", 0.0167, 0.9444, 0.7648], ["O", 0.3205, 0.6333, 0.8904], ["N", 0.2134, 0.2337, 0.6762], ["N", 0.5212, 0.4142, 0.8069], ["N", 0.5168, 0.2343, 0.8594], ["B", 0.6904, 0.784, 0.6871], ["O", 0.4334, 0.0969, 0.9236], ["O", 0.2241, 0.666, 0.7261], ["O", 0.0578, 0.0625, 0.8508], ["B", 0.4399, 0.23, 0.64], ["O", 0.773, 0.9021, 0.8348], ["N", 0.7893, 0.1439, 0.9606], ["O", 0.3505, 0.2375, 0.7172], ["Al", 0.4583, 0.1653, 0.7349], ["O", 0.9133, 0.3327, 0.9113], ["Al", 0.3119, 0.6529, 0.6663], ["B", 0.8432, 0.3746, 0.832], ["O", 0.0888, 0.9687, 0.7325], ["N", 0.627, 0.2638, 0.719], ["Al", 0.3682, 0.2523, 0.7929], ["O", 0.455, 0.7552, 0.7432], ["O", 0.6049, 0.8048, 0.7942], ["Al", 0.5559, 0.865, 0.6477], ["O", 0.0479, 0.7277, 0.7012], ["O", 0.4546, 0.493, 0.6239], ["Al", 0.8415, 0.918, 0.6501], ["N", 0.2268, 0.2314, 0.7719], ["O", 0.5822, 0.0098, 0.8377], ["B", 0.1187, 0.0803, 0.673], ["Al", 0.5965, 0.8698, 0.8279], ["Al", 0.4919, 0.3769, 0.8452], ["N", 0.6476, 0.3763, 0.9609], ["O", 0.849, 0.7867, 0.8709], ["N", 0.6896, 0.1897, 0.6584], ["O", 0.005, 0.6081, 0.8745], ["O", 0.3291, 0.2105, 0.9629], ["Al", 0.7881, 0.8561, 0.796], ["B", 0.8169, 0.1979, 0.6514], ["O", 0.1336, 0.5509, 0.6715], ["O", 0.84, 0.0578, 0.8853], ["Al", 0.7679, 0.6246, 0.7554], ["O", 0.3669, 0.5222, 0.6642], ["N", 0.1408, 0.8172, 0.8327], ["Al", 0.1956, 0.4686, 0.8059], ["O", 0.6025, 0.6388, 0.9203], ["B", 0.1515, 0.0023, 0.9006], ["Al", 0.353, 0.5762, 0.8596], ["Al", 0.074, 0.5846, 0.7062], ["N", 0.7955, 0.4785, 0.769], ["Al", 0.1754, 0.9999, 0.8378], ["Al", 0.4859, 0.2615, 0.9426], ["Al", 0.5427, 0.597, 0.795], ["O", 0.4579, 0.6194, 0.9722], ["O", 0.3601, 0.5584, 0.7887], ["N", 0.1026, 0.2912, 0.9591], ["Al", 0.6377, 0.2965, 0.6824], ["N", 0.4008, 0.6938, 0.6303], ["O", 0.9409, 0.2774, 0.6687], ["Al", 0.4173, 0.1682, 0.8904], ["B", 0.4228, 0.5803, 0.6378], ["Al", 0.1758, 0.26, 0.8501], ["Al", 0.819, 0.506, 0.9472], ["Al", 0.3846, 0.8266, 0.7191], ["Al", 0.8448, 0.5273, 0.6395], ["O", 0.6219, 0.5313, 0.8651], ["Al", 0.2808, 0.593, 0.7557], ["O", 0.9758, 0.9321, 0.626], ["O", 0.7854, 0.5849, 0.7205], ["N", 0.1063, 0.9618, 0.7986], ["O", 0.9016, 0.6863, 0.9617], ["O", 0.5397, 0.9944, 0.6274], ["Al", 0.8667, 0.6554, 0.6879], ["O", 0.1114, 0.2928, 0.8173], ["N", 0.457, 0.2618, 0.6694], ["B", 0.6668, 0.0148, 0.9588], ["O", 0.0611, 0.7284, 0.7837], ["O", 0.9492, 0.6951, 0.6513], ["O", 0.4811, 0.3369, 0.9101], ["O", 0.1658, 0.1111, 0.9152], ["N", 0.1563, 0.9788, 0.6738], ["Al", 0.9303, 0.7065, 0.8894], ["O", 0.3502, 0.4143, 0.8544], ["O", 0.9774, 0.0566, 0.6721], ["Al", 0.3725, 0.9208, 0.9366], ["O", 0.7714, 0.4712, 0.6724], ["O", 0.9381, 0.4412, 0.7193], ["Al", 0.0828, 0.8649, 0.644], ["N", 0.8047, 0.5394, 0.9092], ["O", 0.2014, 0.8535, 0.623], ["O", 0.8482, 0.7965, 0.7653], ["N", 0.5323, 0.2072, 0.6223], ["B", 0.1021, 0.8313, 0.8042], ["O", 0.1617, 0.3684, 0.6269], ["O", 0.6905, 0.8515, 0.6259], ["O", 0.9552, 0.4975, 0.8213], ["O", 0.69, 0.899, 0.6742], ["Al", 0.1564, 0.1679, 0.9486], ["O", 0.05, 0.8618, 0.9103], ["Al", 0.6398, 0.3599, 0.7901], ["Al", 0.1055, 0.646, 0.8433], ["O", 0.0412, 0.9915, 0.9631], ["Al", 0.693, 0.6971, 0.848], ["O", 0.486, 0.2125, 0.7718], ["O", 0.8033, 0.7749, 0.6767], ["O", 0.9469, 0.4581, 0.9608], ["O", 0.848, 0.1525, 0.627], ["B", 0.3366, 0.7375, 0.9067], ["Al", 0.1632, 0.9125, 0.7089], ["Al", 0.62, 0.5122, 0.9025], ["O", 0.6635, 0.8821, 0.9601], ["O", 0.349, 0.9699, 0.7224], ["O", 0.5265, 0.9965, 0.9626], ["O", 0.0971, 0.3107, 0.8746], ["Al", 0.2947, 0.3459, 0.6452], ["O", 0.0737, 0.2546, 0.7241], ["O", 0.2209, 0.5765, 0.8364], ["Al", 0.0455, 0.8464, 0.9484], ["Al", 0.5399, 0.7173, 0.9417], ["Al", 0.0933, 0.1418, 0.7982], ["O", 0.2411, 0.0293, 0.8785], ["O", 0.9251, 0.029, 0.7842], ["O", 0.1186, 0.5132, 0.7769]]}, "definitions": "The barrier for holes is the channel's valence edge less the insulator's, and that for electrons is the insulator's conduction edge less the channel's. By our own rule, the glass's valence edge passes over one filled level for every 20 anions, which in oxides usually puts it 0.2 to 0.7 eV under the highest, and with nitrogen can put it further. Its conduction edge passes over up to as many empty levels that are spread over fewer than ten atoms.", "run_times": ["r²SCAN and HSE06 on the channel's crystal (4 atoms): 11 s on 16 vCPUs (Intel Xeon).", "melt, quench and vibrations of the glass with PET-MAD, 6 runs (130 atoms): 2,277 to 3,212 s each on 4 vCPUs (AMD EPYC).", "r²SCAN relaxation of the glass in the DFT code, 6 runs (130 atoms): 185 to 742 s each on 16 vCPUs (Intel Xeon).", "levels of the glass in the DFT code, once with HSE06 and twice with dielectric-dependent PBE0, 6 runs (130 atoms): 253 to 507 s each on 16 vCPUs (Intel Xeon).", "melt and quench of the insulator on the channel with PET-MAD, 10 runs (318 atoms): 1,314 to 1,953 s each on 16 vCPUs (AMD EPYC, Intel Xeon).", "r²SCAN relaxation of the stack in the DFT code, 10 runs (408 atoms): 375 to 2,450 s each on 16 vCPUs (Intel Xeon)."]}